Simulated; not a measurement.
{"material": "amorphous La₅₉Si₃₆Al₅ oxynitride with 21% N", "nominal_atomic_percent": {"Al": 1.98, "La": 23.41, "N": 12.67, "O": 47.66, "Si": 14.28}, "how_its_cells_were_made": "The learned potential PET-MAD-S 1.6 cooled 6 melts of about 100 atoms (starting temperature 3900 to 4100 K) at 85 to 90 K/ps, with its pressure corrected to DFT's, to 45% of their starting temperature, and then to 300 K in a few ps. VASP, in r²SCAN+rVV10 without spin, then relaxed each glass's atoms and volume at 0 K. Springs kept the hot anions from pairing. So fast a quench leaves more disorder than a real glass has, and the composition may really crystallise or unmix.", "cell": "Number 6 of 6. One cell's values scatter about the glass's.", "atoms_in_the_cell": {"Al": 2, "La": 23, "N": 13, "O": 48, "Si": 15}, "structure": {"method": "A learned potential's quench, last relaxed in r²SCAN+rVV10 by our DFT code.", "cubic_cell_side_angstrom": 11.42, "positions_angstrom": {"Al": [[5.6, 4.3, 8.83], [4.79, 6.73, 2.98]], "La": [[3.88, 9.77, 3.07], [9.23, 6.3, 10.85], [6.26, 4.37, 0.92], [2.03, 10.61, 6.16], [4.7, 7.7, 6.35], [1.67, 3.66, 7.45], [7.65, 8.55, 4.31], [0.77, 4.22, 10.94], [5.56, 7.81, 10.7], [7.12, 4.25, 4.61], [10.51, 6.19, 6.02], [9.48, 1.9, 0.79], [8.99, 0.56, 5.82], [1.97, 7.43, 0.85], [4.01, 1.76, 4.11], [8.91, 2.84, 8.78], [0.63, 0.67, 2.94], [0.76, 7.87, 9.0], [5.86, 0.78, 11.21], [1.57, 4.49, 3.29], [0.52, 0.69, 9.11], [4.68, 1.21, 7.74], [8.02, 10.02, 8.53]], "N": [[0.39, 0.93, 0.43], [0.55, 9.78, 10.74], [4.47, 5.03, 10.25], [0.94, 7.28, 3.07], [4.46, 11.13, 5.78], [10.09, 8.14, 4.28], [7.04, 11.01, 4.42], [1.83, 5.72, 8.92], [6.92, 0.27, 7.19], [7.62, 0.39, 1.69], [5.44, 2.63, 9.57], [4.11, 4.57, 7.72], [9.63, 4.71, 4.21]], "O": [[0.03, 8.54, 6.68], [9.52, 6.07, 8.25], [5.82, 5.34, 2.88], [9.78, 0.37, 8.15], [4.8, 10.63, 9.39], [7.18, 4.89, 8.33], [9.61, 3.96, 10.71], [10.97, 3.92, 1.89], [11.3, 2.84, 8.82], [7.92, 6.42, 6.2], [4.39, 7.64, 1.51], [5.37, 8.03, 4.02], [2.45, 11.36, 4.03], [1.39, 6.23, 5.55], [3.29, 8.72, 10.6], [5.43, 2.98, 5.99], [3.24, 6.36, 3.73], [4.26, 7.14, 8.6], [3.11, 3.81, 5.28], [4.47, 2.76, 0.58], [7.32, 7.55, 8.67], [9.46, 10.57, 0.41], [6.38, 9.22, 6.38], [2.1, 5.17, 1.15], [8.0, 1.57, 10.52], [8.36, 4.05, 1.96], [9.07, 9.57, 6.24], [2.6, 2.91, 9.93], [2.67, 11.32, 10.62], [7.86, 9.03, 2.04], [9.83, 6.36, 2.14], [0.05, 3.78, 5.76], [5.12, 0.22, 2.48], [2.09, 2.37, 3.03], [2.68, 8.54, 5.02], [10.73, 8.59, 1.42], [5.28, 5.55, 5.53], [11.15, 10.67, 5.06], [0.15, 6.56, 10.92], [2.34, 9.84, 8.42], [2.15, 1.26, 7.36], [2.0, 10.28, 1.6], [6.5, 2.17, 3.48], [10.27, 1.95, 4.13], [7.01, 6.27, 0.03], [8.93, 3.01, 6.14], [6.97, 9.97, 11.12], [9.71, 8.57, 10.18]], "Si": [[4.43, 4.29, 6.1], [3.31, 10.07, 9.72], [4.07, 3.29, 10.5], [6.66, 0.58, 3.07], [1.39, 10.96, 0.25], [7.93, 6.31, 7.83], [1.98, 7.2, 4.4], [9.72, 4.74, 2.53], [10.48, 9.36, 11.39], [10.51, 9.24, 5.53], [10.12, 3.29, 5.02], [7.94, 10.26, 1.03], [6.13, 10.82, 5.92], [10.74, 7.65, 2.78], [3.5, 5.72, 8.93]]}}, "density": {"method": "The volume that VASP's r²SCAN+rVV10 gave after the learned potential's quench.", "known_error": "It was 4% from the measured density (root mean square) in 45 oxide glasses and dense films.", "g_per_cm3": 5.15}, "thermal_conductivity": {"method": "Calculated by the harmonic theory of Allen and Feldman, in r²SCAN+rVV10 without spin, by our plane-wave PAW DFT code. That relaxed the cell's atoms again at its volume, to 0.003 eV/Å, and found its force constants by perturbation theory, at 500 eV and Γ. They were interpolated to 4×4×4 wavevectors, with the long-ranged forces of the Born charges. A mode's diffusivity sums its couplings to the others by the heat flux, and we gave that sum's delta function a Gaussian's standard deviation of 1.1 meV, which is four spacings of the lower half of the modes. The modes have Bose–Einstein statistics, and the structure is frozen at every temperature. Anharmonicity, the long free paths of sound waves, any electrons' heat and a film's interfaces are left out.", "known_error": "It usually reads low, and it failed its check on films. For about 55 bulk oxide glasses at room temperature, it gave a median 0.8 of the measured value, and 0.65 to 1.1 for eight in ten. About a quarter of those were measured as diffusivities, which we multiplied by our own heat capacities. For 19 oxide and nitride films the median was 0.8 too, but that range was 0.5 to 1.6, and it predicted the changes between one laboratory's films no better than assuming none. In–Zn and In–Ga–Zn oxides read 0.45 to 0.75, and no oxide of Hf or Zr could be checked. Other temperatures are nearly unchecked, and the cold values can be much lower still, as Si₃N₄'s was at 100 K.", "cautions": ["Some of these results are doubtful; see the notes after them."], "at_300_k_w_per_m_k": 0.67, "along_x_y_and_z_at_300_k_w_per_m_k": [0.7, 0.661, 0.649], "by_temperature_w_per_m_k": {"100 K": 0.371, "150 K": 0.491, "200 K": 0.573, "250 K": 0.63, "300 K": 0.67, "400 K": 0.721, "500 K": 0.75, "600 K": 0.767}, "notes_on_the_results": {"cautions": ["In this cell, some interpolated modes away from Γ are imaginary, and are left out."]}}, "dielectric_response": {"method": "Perturbation theory in r²SCAN+rVV10 by our DFT code, on a shifted 2×2×2 mesh, with the ions' part from the harmonic modes at Γ. One soft mode can dominate that part in a cell.", "known_error": "These weren't themselves checked against measurements. In 356 oxide cells both constants were a median 2% above those of a method in VASP, whose static constant erred by about 25% against measured oxides. That one was 1.6 to 1.8 times too high for five of nine films with much La or Zr, and only 0.4 to 0.6 of the four highest measured constants, those of Nb₂O₅, SrTa₂O₆, LaLuO₃ and a bismuth borate.", "electronic_dielectric_constant": 3.96, "static_dielectric_constant": 20.0, "mean_born_charges_e": {"Al": 2.62, "La": 4.05, "N": -2.66, "O": -2.29, "Si": 3.08}}, "run_times": ["r²SCAN+rVV10 relaxation, perturbation theory with a field and Allen–Feldman sums in our DFT code (101 atoms): 646 s on 16 vCPUs (AMD EPYC)."]}